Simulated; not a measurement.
{"formula": "Cs2NaAsBr6", "space_group": "Fm-3m", "property": "effective masses", "method": {"name": "r²SCAN+rVV10 without spin–orbit coupling or phonons, as the bare bands' conductivity masses, averaged over each edge's carriers at 300 K", "program": "The DFT code and BoltzTraP2 26.3.1", "known_error": "In our tests against HSE06 with spin–orbit coupling, r²SCAN's mean masses were 8% off for the electrons of 12 semiconductors and 13% off for the holes of nine, which were mostly too light."}, "notes": ["The distance to the next band is the least at one k-point, among the states within 0.1 eV of the edge.", "The remaining notes are on the crystal's structure and ground state.", "The gap of a halide in r²SCAN+rVV10 is typically 25 to 35% too narrow, by our tests."], "values": {"electron_mass_mₑ": 0.44, "electron_density_of_states_mass_mₑ": 1.1, "effective_density_of_conduction_states_at_300_K_per_cm3": 2.9e+19, "conduction_bottom_at": "L", "distance_to_the_next_conduction_band_eV": 1.07, "hole_mass_mₑ": 2.2, "hole_density_of_states_mass_mₑ": 7.3, "effective_density_of_valence_states_at_300_K_per_cm3": 4.9e+20, "valence_top_at": "W", "distance_to_the_next_valence_band_eV": 0.21}, "structure": {"cell": {"a": 10.988}, "sites": [["Cs", "8c", 0.25, 0.25, 0.25], ["Na", "4a", 0, 0, 0], ["As", "4b", 0.5, 0.5, 0.5], ["Br", "24e", 0.2597, 0, 0]], "relaxed_in": "r²SCAN+rVV10", "starting_structure": "a calculated one from the Materials Project"}, "ground_state": {"method": "r²SCAN+rVV10", "program": "dft", "energy_above_hull_meV_per_atom": 25, "magnetic_order": "none"}, "run_times": {"this_property": ["r²SCAN+rVV10 single point with band energies, 2 runs (10 atoms, 3×3×3 k-mesh): 6 s (bands at 8 k-points) and 9 s (bands at 16 k-points) on 4 vCPUs (Intel Xeon).", "r²SCAN+rVV10 single point with band energies, 4 runs (10 atoms, 3×3×3 k-mesh): from 5 s (bands at 188 k-points) to 22 s (bands at 320 k-points) on 16 vCPUs, summing to 49 s.", "BoltzTraP2, band interpolation and Boltzmann transport (10 atoms, 4 bands, 268 irreducible k-points): 8 s on 4 vCPUs (AMD EPYC).", "Together these used 15 vCPU-minutes."]}}